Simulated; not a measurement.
{"formula": "Ba8Fe8O21", "space_group": "P1", "property": "orbital make-up of the electronic states", "method": {"name": "r²SCAN+U (U = 2.5 eV on Fe), with Löwdin's projections of the states", "program": "our DFT code", "known_error": "In our tests on eleven compounds of Cr to Ni, VASP's U, which acts on other orbitals than our DFT code's, gave the d states 1 to 9 points more of the valence edge, in one made the lowest empty state another band's, and moved the d states' centre up by up to 0.4 eV and the anion's p down by up to 0.6 in the five where those were compared, while another choice of orbitals often changes a share by 10 to 60% of itself."}, "notes": ["Our DFT code projects the states on free atoms' orbitals, made orthogonal by Löwdin's method, and our own script averages over energy, so counts and shares are approximate.", "A shell's centre is the mean energy of the middle 80% of its filled states, over all its element's atoms, and its marks are the means around their 10% and 90% points. Its count includes its share of the bonds, so a formally empty shell has one too.", "What a shell has below the lowest energy that is counted, as in the 2s bands of N, O and F, is left out, so its count can be short.", "Energies are from the valence-band top, and states are counted down to −12 eV, or −17 for Ba 5p. A shell may have gaps between its marks, so its centre is a mean and needn't be a level. Weight in a distant band can pull a mark far out, and the centre too.", "The U lowers the filled states of the shell that it acts on and raises the empty ones, so these figures depend on its size.", "The shares of the highest filled and the lowest empty state are means over any states that are degenerate with them. Those within 0.3 eV can differ, since a flatter band nearby can outweigh that state.", "The rest of the states lies in shells that aren't named, such as most elements' outer s, or in no orbital, as between the atoms. Most metals' empty p shells aren't projected on, so their neighbours' counts and shares take in part of that weight.", "The empty d shell of Ba is projected on for the shares, and not for the counts.", "The d shell of Ba is wide enough to take in part of the neighbours' states, so its weight in the filled states can be too high.", "These states are calculated without spin–orbit coupling, which would split Ba 5p.", "The remaining notes are on the crystal's structure and ground state.", "In our tests on oxides, the gap in r²SCAN with a U missed measured ones by 0.5 eV on average, and was about as often too wide as too narrow.", "r²SCAN+U can choose the wrong magnetic order, or give one to a crystal that really has none."], "caution": "The crystal's structure or ground state is in some doubt; see the notes after the results.", "values": {"filled_shells": {"Ba 5p": {"electrons_per_atom": 5.9, "centre_eV": -10.96, "lower_mark_eV": -11.5, "upper_mark_eV": -9.6}, "Fe 3d": {"electrons_per_atom": 5.7, "centre_eV": -5.45, "lower_mark_eV": -6.7, "upper_mark_eV": -1.7}, "O 2p": {"electrons_per_atom": 5.2, "centre_eV": -2.38, "lower_mark_eV": -5.4, "upper_mark_eV": -0.9}}, "shares_within_0.3_eV_of_the_valence_band_top_percent": {"O 2p": 84, "Fe 3d": 11, "Ba 5d": 1, "the rest": 3}, "shares_within_0.3_eV_of_the_conduction_band_bottom_percent": {"O 2p": 60, "Fe 3d": 31, "Ba 5d": 2, "the rest": 7}, "shares_of_the_highest_filled_state_percent": {"O 2p": 82, "Fe 3d": 15, "Ba 5d": 1, "the rest": 3}, "shares_of_the_lowest_empty_state_percent": {"O 2p": 60, "Fe 3d": 29, "Ba 5d": 2, "the rest": 9}}, "structure": {"cell": {"a": 5.707, "b": 5.734, "c": 18.925, "alpha": 81.76, "beta": 88.41, "gamma": 60.37}, "sites": [["Ba", "1a", 0, 0, 0], ["Ba", "1a", 0.0742, 0.777, 0.3661], ["Ba", "1a", 0.2242, 0.5121, 0.7516], ["Ba", "1a", 0.3641, 0.2564, 0.1219], ["Ba", "1a", 0.4435, 0.0304, 0.4864], ["Ba", "1a", 0.63, 0.746, 0.8756], ["Ba", "1a", 0.7194, 0.5178, 0.2439], ["Ba", "1a", 0.8022, 0.2912, 0.6109], ["Fe", "1a", 0.0642, 0.8436, 0.1882], ["Fe", "1a", 0.1648, 0.6377, 0.549], ["Fe", "1a", 0.3067, 0.3841, 0.9384], ["Fe", "1a", 0.3889, 0.147, 0.3088], ["Fe", "1a", 0.3979, 0.961, 0.6748], ["Fe", "1a", 0.6567, 0.6759, 0.05], ["Fe", "1a", 0.7415, 0.4169, 0.4187], ["Fe", "1a", 0.9647, 0.1057, 0.8286], ["O", "1a", 0.0835, 0.2618, 0.3733], ["O", "1a", 0.111, 0.0719, 0.7375], ["O", "1a", 0.1229, 0.2659, 0.8727], ["O", "1a", 0.1228, 0.7501, 0.8768], ["O", "1a", 0.2079, 0.0157, 0.2357], ["O", "1a", 0.229, 0.4953, 0.2463], ["O", "1a", 0.3186, 0.294, 0.6184], ["O", "1a", 0.3205, 0.7585, 0.6186], ["O", "1a", 0.358, 0.7586, 0.1207], ["O", "1a", 0.4709, 0.5161, 0.4906], ["O", "1a", 0.5015, 0.0133, 0.9921], ["O", "1a", 0.5116, 0.4961, 0.9994], ["O", "1a", 0.5846, 0.7715, 0.3628], ["O", "1a", 0.5883, 0.258, 0.3673], ["O", "1a", 0.6116, 0.2719, 0.8558], ["O", "1a", 0.7168, 0.7755, 0.7246], ["O", "1a", 0.7468, 0.0211, 0.233], ["O", "1a", 0.8711, 0.7647, 0.1213], ["O", "1a", 0.9583, 0.5344, 0.5064], ["O", "1a", 0.9581, 0.9851, 0.5085], ["O", "1a", 0.9953, 0.4882, 0.0051]], "relaxed_in": "r²SCAN+U (U = 2.5 eV on Fe)", "starting_structure": "a calculated one from the Materials Project"}, "ground_state": {"method": "r²SCAN+U", "program": "our DFT code", "energy_above_hull_meV_per_atom": 22, "magnetic_order": "ferrimagnetic"}, "notes_on_the_results": {"notes": ["The highest energy at which Ba 5p holds most of the states is −10.38 eV, and the next band begins 3.15 eV above that.", "The remaining notes are on the crystal's structure and ground state.", "The crystal's relaxation moved far from the starting structure.", "The crystal's relaxation began in space group P-1 with 37 atoms in the primitive cell, and didn't keep that symmetry.", "The electrons with a U may settle in several states, and this is the lowest that a search found in this cell."]}, "run_times": {"this_property": ["Our DFT code, r²SCAN+U single point with density of states, 2 runs (37 atoms, 108 k-points, 363-point k-mesh for the density of states, spin-polarised): 16 to 20 min each on 16 vCPUs (AMD EPYC).", "Of these, the runs added for the analysis of the shells (methods run: r²SCAN+U) used 4.3 vCPU-hours.", "Of these, the runs added for the analysis of the band edges (methods run: r²SCAN+U) used 5.4 vCPU-hours.", "A calculation may also rest on runs that weren't added for it."]}}